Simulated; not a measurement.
{"formula": "Ac2ZnCrO6", "space_group": "P4/mmm", "property": "electric field gradients and quadrupole couplings", "method": {"name": "r²SCAN+U (U = 1 eV on Cr)", "program": "dft", "known_error": "In our tests on 74 crystals, none a known magnet or with a U, 83 quadrupole couplings lay typically 10% from the measured ones, but small ones can be far off, and in four salts with nearly degenerate d orbitals Fe's Mössbauer splittings were mostly 1.6 to 3 times too large."}, "notes": ["The gradients are for atoms at rest. Vzz is the tensor's principal value of largest size. A coupling is the size of eQVzz/h, for the isotope's tabulated quadrupole moment Q (Stone, IAEA, INDC(NDS)-0833, 2021). A site's number counts its element's sites in the structure's order.", "We haven't compared a gradient at Ac with measurement, so the known error doesn't cover it.", "The gradients are those of the magnetic state, whose order, uneven filling of the orbitals or slight distortion can give a site a gradient or an asymmetry that the structure's symmetry forbids. Where it makes a site's atoms differ, the largest is given. An NQR line leaves out the hyperfine field of that order, which would split it.", "The values leave out spin–orbit coupling.", "The remaining notes are on the crystal's structure and ground state.", "r²SCAN+U can choose the wrong magnetic order, or give one to a crystal that really has none."], "caution": "Some of these results are doubtful; see the notes after them.", "structure": {"cell": {"a": 5.593, "c": 3.964}, "sites": [["Zn", "1a", 0, 0, 0], ["Cr", "1c", 0.5, 0.5, 0], ["Ac", "2e", 0, 0.5, 0.5], ["O", "1b", 0, 0, 0.5], ["O", "1d", 0.5, 0.5, 0.5], ["O", "4j", 0.2634, 0.2634, 0]], "relaxed_in": "r²SCAN+U (U = 1 eV on Cr)", "starting_structure": "a calculated one from the Alexandria database"}, "values": {"sites": {"Zn": {"Vzz_1e21_V_per_m2": -6.2, "asymmetry": 0.0, "Vzz_axis": "along c (towards a neighbouring O)", "isotope": "67Zn", "quadrupole_coupling_size_MHz": 18.3, "highest_NQR_line_MHz": 5.48}, "Cr": {"Vzz_1e21_V_per_m2": -4.36, "asymmetry": 0.0, "isotope": "53Cr", "quadrupole_coupling_size_MHz": 15.8, "highest_NQR_line_MHz": 7.9}, "Ac": {"Vzz_1e21_V_per_m2": 7.93, "asymmetry": 0.47}, "O1": {"Vzz_1e21_V_per_m2": 3.8, "asymmetry": 0.0, "isotope": "17O", "quadrupole_coupling_size_MHz": 2.35, "highest_NQR_line_MHz": 0.706}, "O2": {"Vzz_1e21_V_per_m2": 6.74, "asymmetry": 0.0, "isotope": "17O", "quadrupole_coupling_size_MHz": 4.17, "highest_NQR_line_MHz": 1.25}, "O3": {"Vzz_1e21_V_per_m2": 3.49, "asymmetry": 0.96, "isotope": "17O", "quadrupole_coupling_size_MHz": 2.16, "highest_NQR_line_MHz": 0.575}}}, "ground_state": {"method": "r²SCAN+U", "program": "dft", "energy_above_hull_meV_per_atom": 21, "magnetic_order": "antiferromagnetic"}, "notes_on_the_results": {"notes": ["Where the asymmetry is near 1, Vzz's sign and axis say little.", "The remaining notes are on the crystal's structure and ground state.", "The electrons with a U may settle in several states, and this is the lowest that a search found in this cell.", "In our tests on oxides of tetravalent or pentavalent Cr, so narrow a gap in r²SCAN with a U was typically a quarter of HSE06's. So it may be several times too narrow, though the only one that we could set against measurement was too wide."]}, "run_times": {"this_property": ["r²SCAN+U single point with electric field gradients (20 atoms, 150 k-points, spin-polarised): 13 s on 16 vCPUs (Intel Xeon)."]}}